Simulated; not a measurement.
{"property": "charge levels of a point defect", "host": "zinc-blende GaAs", "formula": "GaAs", "space_group": "F-43m", "defect": "As on a site of Ga", "symbol": "As_Ga", "method": "The defects' values and the gaps are calculated by DFT, and not measured. The main ones are the hybrid HSE06's, with r²SCAN's beside them where those were obtained. The program is the DFT code, a plane-wave PAW code, at 420 eV, with one mean-value k-point in each supercell. In every functional the cell is held at r²SCAN's lattice, and the host's sites and the distances between them are r²SCAN's. At each charge r²SCAN relaxed many starts in the small cell (sites, bonds made or broken, spins and random moves), and the best of those in the main cell. HSE06 then relaxed the best few at the charges that might be stable, with further starts where a carrier might settle on one atom. In the main cell the lowest states' energies add r²SCAN's change from that k-point to a 2×2×2 mesh. Charged cells have Kumagai and Oba's correction (Phys. Rev. B 89, 195205), by our own code, with the static permittivity. Band edges are the perfect crystal's in the same functional, a hybrid's from a coarse mesh plus r²SCAN's change to a fine one, and they aren't shifted to the measured gap. As a check of the size, r²SCAN's lowest structures were relaxed again in the large cell. There is no spin–orbit coupling, dispersion term or vibrational energy. Each run's spin is collinear and fixed. Open shells with no net spin were tried only on dangling bonds in a covalent crystal, or where some moments had turned over by themselves. Holes on separate anions were mostly tried only with parallel spins, so their net spin is undecided.", "known_error": "Against 60 measured levels of pairs, most of them in Si and none a deep one in an oxide, this method's HSE06 missed by 0.09 eV on average and by at most 0.42, so close levels or spins may be in the wrong order, and 14 of the 60 came out metastable or at or beyond a band's edge. Against 18 measured binding energies HSE06 missed by 0.21 eV on average and by at most 0.74, nearly always binding too strongly. Other functionals' values weren't checked against measurements. Levels in wide-gap oxides and nitrides are probably less sure, since they move with the share of exact exchange. The large cell moved about 95% of r²SCAN's levels and bindings by 0.09 eV or less, though it tends to move a layered host's further. Searching 61 defects again, with three times the random moves, found a lower state in HSE06 for 5 of them, by 0.2 to 0.5 eV, and at 7 of 183 stable charges.", "definitions": "Each charge has the lowest sites, shape and spin that were found for it, so a level may join states on unlike sites. Levels are thermodynamic. Stable charges, structures and unlabelled values are HSE06's. A level at or just beyond an edge is of a localised state, and may lie inside the real gap, above all where HSE06's is too narrow. Another functional's values are for the same charges, from its own valence band, and may lie outside its own gap. They're left out where no such state was obtained in it, or its lowest isn't counted. A state isn't counted if a carrier has over 30% of its weight spread on the far half of the atoms, so shallow, hydrogen-like levels are missing, and such a donor or acceptor shows as charged across the gap. Nor is one in which the host breaks down at an extreme charge, by joining its anions with more holes than the parts bring or by further atoms leaving their sites, though most that have a milder charge's shape do count, as do most pairs with v_O at +2. Such states weren't searched in full. A state's energy is its cell's less the perfect cell's, with its electrons exchanged at the valence band's top and no reservoir for its atoms. Its nearest atoms are in Å from its middle. An atom's moment is the spin in its share of the cell, which can be a neighbour's dangling bond's. A small v is a vacancy.", "notes_with_values_in_HSE06_unless_they_name_another_method": [], "band_gap_eV": {"HSE06": 1.35, "r2SCAN": 0.96}, "stable_charges_in_HSE06": [2, 1, 0], "charge_transition_levels": [{"transition": "(+2/+1)", "above_valence_band_eV": {"HSE06": 0.49, "r2SCAN": 0.2, "r2SCAN_in_the_large_cell": 0.22}, "below_conduction_band_in_HSE06_eV": 0.86}, {"transition": "(+1/0)", "above_valence_band_eV": {"HSE06": 0.85, "r2SCAN": 0.6, "r2SCAN_in_the_large_cell": 0.61}, "below_conduction_band_in_HSE06_eV": 0.49}], "states": [{"method": "HSE06, with r²SCAN's change to the finer mesh in its energy", "charge": 2, "stable_for_fermi_levels_eV": [0.0, 0.49], "net_spin_μB": 0, "structure": "One As lies on a 4-fold site of Ga, with 4 As at 2.47 Å.", "energy_eV": {"HSE06": -1072.518}, "of_which_Kumagai_Oba_correction_eV": 0.378, "nearest_atoms": ["As 0.00 0.00 0.00", "As 1.43 1.42 1.43", "As 1.43 -1.43 -1.42", "As -1.42 -1.43 1.43", "As -1.43 1.43 -1.43"]}, {"method": "HSE06, with r²SCAN's change to the finer mesh in its energy", "charge": 1, "stable_for_fermi_levels_eV": [0.49, 0.85], "net_spin_μB": 1, "structure": "One As lies on a 4-fold site of Ga, with 4 As at 2.53 to 2.54 Å. Its largest moments, in μB, are 0.17 on As, 0.17 on As, 0.17 on As and 0.14 on As.", "energy_eV": {"HSE06": -1072.029}, "of_which_Kumagai_Oba_correction_eV": 0.102, "nearest_atoms": ["As 0.00 0.00 0.00", "As -1.46 1.46 -1.46", "As 1.46 1.48 1.46", "As 1.46 -1.46 -1.48", "As -1.48 -1.46 1.46"]}, {"method": "HSE06, with r²SCAN's change to the finer mesh in its energy", "charge": 0, "stable_for_fermi_levels_eV": [0.85, 1.35], "net_spin_μB": 0, "structure": "One As lies on a 4-fold site of Ga, with 4 As at 2.56 to 2.60 Å.", "energy_eV": {"HSE06": -1071.175}, "of_which_Kumagai_Oba_correction_eV": 0, "nearest_atoms": ["As 0.00 0.00 0.00", "As -1.48 1.48 -1.48", "As 1.48 1.55 1.47", "As 1.48 -1.48 -1.55", "As -1.55 -1.48 1.48"], "next_state_found": {"method": "HSE06, with r²SCAN's change to the finer mesh in its energy", "higher_by_eV": {"HSE06": 0.25}, "net_spin_μB": 0, "structure": "One As lies between the sites, with 3 As at 2.45 Å and 3 Ga at 3.09 Å. A 4-fold site of Ga is empty, 1.35 Å from the As."}}, {"method": "HSE06, with r²SCAN's change to the finer mesh in its energy", "charge": -1, "stable_for_fermi_levels_eV": null, "net_spin_μB": 1, "structure": "One As lies between the sites, with 3 As at 2.51 Å. A 4-fold site of Ga is empty, 1.05 Å from the As. Its largest moments, in μB, are 0.35 on As, 0.10 on As, 0.10 on As and 0.10 on As.", "energy_eV": {"HSE06": -1069.404}, "of_which_Kumagai_Oba_correction_eV": 0.076}], "search": {"charges_tried": [-2, -1, 0, 1, 2, 3, 4], "r2SCAN_relaxations_in_the_small_cell": 337, "r2SCAN_relaxations_in_the_main_cell": 20, "HSE06_relaxations": 6}, "host_crystal": {"lattice": "relaxed in r²SCAN", "primitive_cell_Å": ["2.8335 -2.8335 0.0000", "-2.8335 0.0000 -2.8333", "2.8335 2.8335 0.0000"], "atoms_Å": ["Ga 0.0000 0.0000 0.0000", "As 1.4167 -1.4167 -1.4167"], "static_permittivity_in_r2SCAN_xx_yy_zz": [13.6, 13.6, 13.6], "supercells": {"small": {"atoms": 64, "nearest_image_Å": 11.3}, "main": {"atoms": 216, "nearest_image_Å": 17.0, "matrix": [[3, 6, 3], [3, 0, 3], [3, 0, -3]], "k_point": [0.23, -0.23, -0.25]}, "large": {"atoms": 440, "nearest_image_Å": 23.7}}}, "run_times": ["search of many r²SCAN relaxations, four at a time, in the small cell, 7 runs (64 atoms): 791 to 2,062 s each on 16 vCPUs (AMD EPYC).", "r²SCAN relaxation, in the main cell: 72 s on 32 vCPUs (AMD EPYC).", "r²SCAN relaxation, in the main cell, 20 runs: 6 to 15 s each on one H100.", "HSE06 band edges, in the primitive cell (2 atoms): 15 s on 32 vCPUs (AMD EPYC).", "r²SCAN band edges, in the primitive cell, 2 runs (2 atoms): 6 to 25 s each on 32 vCPUs (AMD EPYC).", "HSE06 relaxation, in the main cell, 7 runs: 16 to 45 s each on one H100.", "r²SCAN single point, in the main cell on 2×2×2 k-points: 273 s on 32 vCPUs (AMD EPYC).", "r²SCAN single point, in the main cell on 2×2×2 k-points, 11 runs: 11 to 22 s each on one H100.", "r²SCAN single point, in the main cell, 5 runs: 5 to 8 s each on one H100.", "r²SCAN relaxation, in the large cell, 5 runs: 14 to 36 s each on one H100."]}